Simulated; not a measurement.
{"formula": "Rb3NpO4", "space_group": "P2/c", "property": "effective masses", "method": {"name": "r²SCAN without spin–orbit coupling or phonons, as the bare bands' conductivity masses, averaged over each edge's carriers at 300 K", "program": "The DFT code and BoltzTraP2 26.3.1"}, "notes": ["A carrier's mass is the harmonic mean over directions.", "The distance to the next band is the least at one k-point, among the states within 0.1 eV of the edge.", "A density-of-states mass is that of one band with both spins which would hold as many carriers.", "The moments are held in their order, which a real crystal may have lost at 300 K. Another order, even of nearly the same energy, can halve or double a heavy mass.", "Values are capped at 50 mₑ. A heavier mass is only rough, and the interpolation's noise can make it far too light.", "In reality an actinide's 5f bands are much changed by spin–orbit coupling and by correlation, which are left out, so the figures for any edge that is made of them are only a rough guide.", "Coordinates of k are in the reciprocal axes of the conventional cell.", "The remaining notes are on the crystal's structure and ground state.", "A partly filled 5f shell has several states in r²SCAN, and a calculation can end in one that is up to 0.1 eV per atom above the lowest, with another gap and another ranking of the magnetic orders.", "The ground state's moments on neptunium are the spins alone, without the orbital moments that spin–orbit coupling brings. The real moments on neptunium, and their order, may be quite different, or they may vanish.", "r²SCAN puts the filled 5f levels of neptunium too high and the empty ones too low, so the real gap may be much wider than r²SCAN's, as it was by 1.5 to 2 eV in our tests of three dioxides.", "r²SCAN can choose the wrong magnetic order, or give one to a crystal that really has none."], "caution": "Some of these results are doubtful; see the notes after them.", "values": {"electron_mass_mₑ": 22, "electron_masses_by_direction_mₑ": {"at 7° from c": 8.4, "at 7° from the normal to the bc plane": "over 50", "along b": "over 50"}, "electron_density_of_states_mass_mₑ": 12, "effective_density_of_conduction_states_at_300_K_per_cm3": 1e+21, "conduction_bottom_at": "near k = (0.25, 0, −0.07)", "distance_to_the_next_conduction_band_of_its_spin_eV": 0.0, "distance_to_the_conduction_bottom_of_the_other_spin_eV": 0.5, "hole_mass_mₑ": 18, "hole_masses_by_direction_mₑ": {"at 3° from c": 7.5, "along b": "over 50", "at 3° from the normal to the bc plane": "over 50"}, "hole_density_of_states_mass_mₑ": 9.5, "effective_density_of_valence_states_at_300_K_per_cm3": 7.4e+20, "valence_top_at": "near k = (0.25, 0, −0.07)", "distance_to_the_next_valence_band_of_its_spin_eV": 0.05, "distance_to_the_valence_top_of_the_other_spin_eV": 1.75}, "structure": {"cell": {"a": 6.869, "b": 7.744, "c": 6.37, "beta": 108.97}, "sites": [["Rb", "2e", 0, 0.1168, 0.25], ["Rb", "2e", 0, 0.6387, 0.25], ["Rb", "2f", 0.5, 0.388, 0.25], ["Np", "2f", 0.5, 0.8926, 0.25], ["O", "4g", 0.3018, 0.2936, 0.5742], ["O", "4g", 0.3268, 0.084, 0.017]], "relaxed_in": "r²SCAN", "starting_structure": "a calculated one from the Alexandria database"}, "ground_state": {"method": "r²SCAN", "program": "dft", "energy_above_hull_meV_per_atom": 0, "magnetic_order": "ferromagnetic", "kind_of_order_is_decided_in_this_method": false}, "notes_on_the_results": {"notes": ["Electrons, whose edge lies at a point near k = (0.25, 0, −0.07): 8.40 mₑ at 7° from c, 66 at 7° from the normal to the bc plane and 210 along b, with a harmonic mean of 21.6. Their density-of-states mass, that of one band with both spins which would hold as many carriers as all their valleys do, is 11.9 mₑ. At the edge's own wavevector, the next band of its spin lies 0.18 eV higher. Among the states within 0.1 eV of the edge, that vertical distance falls to zero. The other spin's edge lies about 0.50 eV higher.", "Holes, whose edge lies at a point near k = (0.25, 0, −0.07): 7.47 mₑ at 3° from c, 52 along b and 61 at 3° from the normal to the bc plane, with a harmonic mean of 17.7. Their density-of-states mass, that of one band with both spins which would hold as many carriers as all their valleys do, is 9.53 mₑ. At the edge's own wavevector, the next band of its spin lies 0.26 eV lower. Among the states within 0.1 eV of the edge, that vertical distance falls to about 0.05 eV. The other spin's edge lies about 1.75 eV lower.", "HSE06 puts the conduction bottom at Γ, so the electrons' masses may differ from these.", "HSE06 puts the valence top at Γ, so the holes' masses may differ from these.", "The gap of these bands, 1.17 eV, is well under HSE06's, 3.03, so their edges may be other states than the real ones, or have other shapes.", "The remaining notes are on the crystal's structure and ground state.", "The magnetic order is undecided, since the lowest states are too close to rank with confidence."], "on_the_method": {"known_error": "We have no test on magnets or on bands as narrow as its electrons' and holes', whose masses depend strongly on the functional, and whose real carriers often hop as small polarons."}}, "run_times": {"this_property": ["r²SCAN single point with band energies, 6 runs (16 atoms, 120 k-points, spin-polarised): from 24 s (bands at 62 k-points) to 2.7 min (bands at 289 k-points) on 16 vCPUs, summing to 10 min.", "BoltzTraP2, band interpolation and Boltzmann transport (16 atoms, 10 bands, 488 irreducible k-points): 7 s on 4 vCPUs (Intel Xeon).", "Together these used 2.7 vCPU-hours."]}}